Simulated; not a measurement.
{"formula": "ZrRh2", "space_group": "Pnma", "property": "orbital make-up of the electronic states", "method": {"name": "r²SCAN, with Löwdin's projections of the states", "program": "our DFT code", "known_error": "In our tests on 61 crystals, our DFT code and VASP agreed within 0.05 eV on a centre and 1 point on a share nine times in ten, but another choice of orbitals often changes a share by 10 to 60% of itself, and typically moves a centre by 0.1 eV, or by 0.3 for an early metal's d and 0.7 for a metal's p."}, "notes": ["Our DFT code projects the states on free atoms' orbitals, made orthogonal by Löwdin's method, and our own script averages over energy, so counts and shares are approximate.", "A shell's centre is the mean energy of the middle 80% of its filled states, over all its element's atoms, and its marks are the means around their 10% and 90% points. Its count includes its share of the bonds, so a formally empty shell has one too.", "Energies are from the Fermi level, and states are counted down to −12 eV, or −17 for Zr 4d. A shell may have gaps between its marks, so its centre is a mean and needn't be a level. Weight in a distant band can pull a mark far out, and the centre too.", "Densities of states are of both spins, and are converged to about 5%, except beside narrow peaks and in dips. Those at the Fermi level are averaged over about 0.1 eV, so beside a steep edge they take in its tail.", "The rest of the states lies in shells that aren't named, such as most elements' outer s, or in no orbital, as between the atoms. Most metals' empty p shells aren't projected on, so their neighbours' counts and shares take in part of that weight."], "structure": {"cell": {"a": 5.492, "b": 4.304, "c": 8.16}, "sites": [["Zr", "4c", 0.1859, 0.25, 0.107], ["Rh", "4c", 0.0498, 0.25, 0.7733], ["Rh", "4c", 0.1705, 0.25, 0.4369]], "relaxed_in": "r²SCAN", "starting_structure": "a calculated one from the Open Quantum Materials Database"}, "values": {"filled_shells": {"Zr 4d": {"electrons_per_atom": 2.8, "centre_eV": -2.96, "lower_mark_eV": -4.6, "upper_mark_eV": -0.9}, "Rh 4d": {"electrons_per_atom": 8.3, "centre_eV": -2.56, "lower_mark_eV": -4.3, "upper_mark_eV": -0.8}}, "states_at_the_fermi_level_per_eV_per_atom": 0.53, "mean_states_per_eV_per_atom_in_ranges_from_the_fermi_level": {"−1.5 to 0 eV": 1.13, "−0.3 to 0 eV": 0.76, "0 to 0.3 eV": 0.35, "0 to 1.5 eV": 0.46}, "shares_at_the_fermi_level_percent": {"Rh 4d": 80, "Zr 4d": 10, "the rest": 10}, "states_at_the_fermi_level_per_eV_per_atom_of_its_element": {"Zr 4d": 0.17, "Rh 4d": 0.63}}, "ground_state": {"method": "r²SCAN", "program": "our DFT code", "energy_above_hull_meV_per_atom": 22, "magnetic_order": "none"}, "notes_on_the_results": {"notes": ["Within 1.5 eV of the Fermi level the density of states, per eV and atom and averaged over about 0.1 eV, is highest (1.61) at the lower end of that range. Within 1.5 eV of the Fermi level it is lowest (0.33) at +0.15 eV."]}, "run_times": {"this_property": ["Our DFT code, r²SCAN single point with density of states (12 atoms, 280 k-points, 1,440-point k-mesh for the density of states): 39 s on 16 vCPUs (AMD EPYC)."]}}